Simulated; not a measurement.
{"formula": "SrPdPtBi2", "space_group": "P2_1/m", "property": "plasma frequency and Fermi velocity", "method": {"name": "r²SCAN+rVV10", "program": "The DFT code and BoltzTraP2 26.3.1", "known_error": "In our tests on 28 metals, its plasma frequencies missed the measured ones by 13% in the median and were mostly too high, most of all in the magnets Fe and FeSn, at 1.7 and 2.6 times the measured."}, "notes": ["BoltzTraP2 interpolated the bands from 4809 irreducible k-points. The sums over the Fermi surface are at 300 K, without spin–orbit coupling. The plasma frequency is Drude's, unscreened. All electrons are taken to have one mean free path λ, which isn't calculated. Correlations that make electrons heavier are left out."], "structure": {"cell": {"a": 4.883, "b": 4.779, "c": 10.798, "beta": 91.53}, "sites": [["Sr", "2e", 0.2331, 0.25, 0.2381], ["Pd", "2e", 0.811, 0.25, 0.0006], ["Pt", "2e", 0.2479, 0.25, 0.6285], ["Bi", "2e", 0.2941, 0.25, 0.8786], ["Bi", "2e", 0.7457, 0.25, 0.5027]], "relaxed_in": "r²SCAN+rVV10", "starting_structure": "a calculated one from the Open Quantum Materials Database"}, "values": {"plasma_frequency_eV": 3.84, "rms_fermi_velocity_1e5_m_per_s": 5.76, "resistivity_times_mean_free_path_1e-16_ohm_m2": 20.6, "lowest_plasma_frequency_eV": 2.95, "highest_plasma_frequency_eV": 4.27, "resistivity_times_mean_free_path_along_best_axis_1e-16_ohm_m2": 16.6, "resistivity_times_mean_free_path_along_worst_axis_1e-16_ohm_m2": 34.2}, "ground_state": {"method": "r²SCAN+rVV10", "program": "dft", "energy_above_hull_meV_per_atom": 8, "magnetic_order": "none"}, "notes_on_the_results": {"notes": ["The plasma frequency is 4.27 eV along b, 4.17 at 8° from the normal to the bc plane and 2.95 at 8° from c, with a root mean square of 3.84. On their own k-mesh, these sums have 0.43 states per eV and atom at the Fermi level.", "The resistivity times λ is 16.6 × 10⁻¹⁶ Ω m² along b, 17.8 at 9° from the normal to the bc plane and 34.2 at 9° from c, with a harmonic mean of 20.6."]}, "run_times": {"this_property": ["r²SCAN+rVV10 single point with band energies, 13 runs (10 atoms, 168 k-points): from 10 s (bands at 232 k-points) to 64 s (bands at 1,202 k-points) on 16 vCPUs, summing to 6.8 min.", "BoltzTraP2, band interpolation and Boltzmann transport, 4 runs (10 atoms, 5 bands): from 4 s (636 irreducible k-points) to 14 s (1,700 irreducible k-points) on 4 vCPUs (AMD EPYC), summing to 28 s.", "BoltzTraP2, band interpolation and Boltzmann transport (10 atoms, 5 bands, 4,809 irreducible k-points): 2.4 min on 32 vCPUs (AMD EPYC).", "Together these used 3.1 vCPU-hours."]}}